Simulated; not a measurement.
{"formula": "V6RuIr5", "space_group": "Cmmm", "property": "Bader charges", "method": {"name": "r²SCAN, with Bader's analysis of the density", "program": "our DFT code", "known_error": "In our tests on over 100 crystals, our DFT code's and VASP's mean charges of an element differed by 0.01 e in the median, and by about 0.3 e at most, in perchlorates, where our DFT code's match a calculation with all the electrons."}, "notes": ["Sites are numbered by element in the order of the structure's list, and are given only where an element's atoms differ by 0.05 e or more.", "A Bader charge is not an oxidation state: in a salt it's usually smaller, and in an alloy it also counts how the atoms share the space.", "Our own script averages the atoms' charges, and gives any maximum of the density on a bond between two like atoms of a non-metal or metalloid to those atoms.", "Electrons between the atoms, as in an electride, count as an atom's unless the density has a maximum there.", "The values leave out spin–orbit coupling.", "The remaining notes are on the crystal's structure and ground state.", "r²SCAN can give a metal moments that are too large, or that the real one lacks, and can choose the wrong order."], "caution": "The crystal's structure or ground state is in some doubt; see the notes after the results.", "values": {"mean_charges_e": {"V": 1.19, "Ru": -0.78, "Ir": -1.27}, "charges_of_unlike_sites_e": {"Ir1": -1.22, "Ir2": -1.36, "Ir3": -1.21}, "mean_basin_volumes_Å3": {"V": 9.2, "Ru": 16.5, "Ir": 18.6}}, "structure": {"cell": {"a": 3.913, "b": 11.743, "c": 7.163}, "sites": [["V", "4k", 0, 0, 0.2464], ["V", "8n", 0, 0.3335, 0.2491], ["Ru", "2b", 0.5, 0, 0], ["Ir", "2c", 0.5, 0, 0.5], ["Ir", "4i", 0, 0.1671, 0], ["Ir", "4j", 0, 0.1665, 0.5]], "relaxed_in": "r²SCAN", "starting_structure": "a calculated one from the Alexandria database"}, "ground_state": {"method": "r²SCAN", "program": "our DFT code", "energy_above_hull_meV_per_atom": 64, "magnetic_order": "antiferromagnetic", "kind_of_order_is_decided_in_this_method": false}, "notes_on_the_results": {"notes": ["The remaining notes are on the crystal's structure and ground state.", "The magnetic order is undecided, since the lowest states are too close to rank with confidence."]}, "run_times": {"this_property": ["Our DFT code, r²SCAN single point with Bader charges (24 atoms, 320 k-points, spin-polarised): 3.6 min on 16 vCPUs (Intel Xeon)."]}}